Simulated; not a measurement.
{"formula": "Ba5Al6", "space_group": "P-6m2", "property": "magnetic ground state among collinear orders", "method": {"name": "r²SCAN", "program": "dft", "known_error": "On metals with no moment on V to Ni or in an f shell in our tests, it told rightly whether a magnet has a net moment or is an antiferromagnet in 4 of 7, gave moments to 7 of 18 that have no magnetic order, and made weak magnets' moments several times too large. Its competing phases and elements may have used any of our builds. Put on one zero, their energies agreed within 0.13 meV per atom in nine of ten, but about one magnetic run in fifty ended in another state."}, "notes": ["The moments are spins alone, and a site's is that within a sphere whose radius is about 0.4 of its atom's shortest bond.", "A label such as Ba1 counts that element's sites, in the structure's order."], "caution": "Some of these results are doubtful; see the notes after them.", "structure": {"cell": {"a": 6.05, "c": 11.338}, "sites": [["Ba", "1a", 0, 0, 0], ["Ba", "2h", "1/3", "2/3", 0.3306], ["Ba", "2i", "2/3", "1/3", 0.2049], ["Al", "1c", "1/3", "2/3", 0], ["Al", "2g", 0, 0, 0.3253], ["Al", "3k", 0.823, 0.177, 0.5]], "relaxed_in": "r²SCAN", "starting_structure": "a calculated one from the Alexandria database"}, "values": {"magnetic_order": "ferromagnetic", "kind_of_order_is_decided_in_this_method": false, "net_moment_μB_per_formula_unit": 0.89, "magnetisation_T": 0.029, "site_moments_μB": {"Ba1": 0.07, "Al1": 0.29}, "spin_polarisation_at_fermi_level_percent": -14, "list_of_orders": [{"order": "parallel spins", "energy_meV_per_magnetic_atom": 0}, {"order": "spins opposed in all of the Al1–Al1 pairs at 11.34 Å", "energy_meV_per_magnetic_atom": 4.2}, {"order": "no moments", "energy_meV_per_magnetic_atom": 32}]}, "ground_state": {"method": "r²SCAN", "program": "dft", "energy_above_hull_meV_per_atom": 20}, "notes_on_the_results": {"notes": ["By their coarse meshes of k-points, the list's energies can be several meV off.", "The polarisation is averaged over about 0.1 eV, and is negative since it favours the minority spin.", "Learned potentials relaxed some other structures of this formula and put them higher, and DFT didn't calculate them, so one may still be lower.", "The magnetic order is undecided, since the lowest states are too close to rank with confidence. One of them has opposed spins and no net moment, and the values are for another. DFT often gives a metal weak moments that the real one lacks, so this one's may not be real.", "This is the lowest state found from five collinear starts. The list's distances and energies, per magnetic atom, are from rougher runs with fewer k-points, on the structure relaxed from parallel spins. With the full k-points, and relaxed only where that promised a gain, the best other state lies 3.1 meV per magnetic atom higher. The atoms that count as magnetic here are 1/6 of the Al."]}}